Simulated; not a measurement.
{"formula": "Na2Cu2TeSe", "space_group": "P-6m2", "property": "relaxed structure and formation energy", "method": {"name": "r²SCAN", "program": "dft", "known_error": "On compounds other than oxides and halides in our tests, it missed measured formation enthalpies by 0.06 eV per atom and volumes by 1.6% on average. Its competing phases and elements may have used any of our builds. Put on one zero, their energies agreed within 0.13 meV per atom in nine of ten, but about one magnetic run in fifty ended in another state."}, "notes": ["A learned potential took the relaxation's first steps, and DFT finished it. No distortion of lower symmetry was looked for, except any that an order of spins or orbitals brings, so the crystal may be unstable against one.", "The hull is built from a list of measured and predicted phases of these elements, in the same method. Most of those were relaxed by a learned potential and then loosely by DFT, which in a few left the potential's cell as it was.", "In our tests the cohesive energies of 22 transition metals missed by 0.4 eV per atom on average, and a compound carries its elements' errors in proportion.", "A label such as Cu1 counts that element's sites, in the structure's order.", "The formation energy is relative to bcc Na, fcc Cu, trigonal Te and trigonal Se.", "Our list of phases has no other structure of this formula, so none was compared.", "r²SCAN puts Cu's and Ag's filled d levels too high, so such a compound's gap is typically 0.6 to 1.1 eV too narrow, and can close."], "caution": "Some of these results are doubtful; see the notes after them.", "structure": {"cell": {"a": 4.261, "c": 8.367}, "sites": [["Na", "2g", 0, 0, 0.2383], ["Cu", "1c", "1/3", "2/3", 0], ["Cu", "1f", "2/3", "1/3", 0.5], ["Te", "1d", "1/3", "2/3", 0.5], ["Se", "1e", "2/3", "1/3", 0]], "relaxed_in": "r²SCAN", "before_relaxation": {"source": "a calculated one from the Open Quantum Materials Database", "space_group": "P-6m2", "cell": {"a": 4.284, "c": 8.427}, "sites": [["Na", "2g", 0, 0, 0.2394], ["Cu", "1c", "1/3", "2/3", 0], ["Cu", "1f", "2/3", "1/3", 0.5], ["Te", "1d", "1/3", "2/3", 0.5], ["Se", "1e", "2/3", "1/3", 0]]}}, "values": {"formation_energy_eV_per_atom": -0.642, "energy_above_hull_meV_per_atom": 47, "cohesive_energy_eV_per_atom": 3.1, "band_gap_eV": 0.1, "gap_is_direct": true, "least_direct_gap_eV": 0.1, "density_g_per_cm3": 4.79, "volume_Å3_per_atom": 21.92, "magnetic_order": "none", "formation_energy_with_spin_orbit_eV_per_atom": -0.638, "band_gap_with_spin_orbit_eV": 0.0, "states_at_fermi_level_with_spin_orbit_per_eV_per_atom": 0.003, "dimensions_of_bonding": 3, "is_polar": false, "nearest_neighbours_Å": {"Cu–Se": 2.46, "Cu–Te": 2.46, "Na–Se": 3.17}, "neighbours": {"Na": "3 Se at 3.17 Å, 6 Cu (3 at 3.17 and 3 at 3.29 Å) and 3 Te at 3.29 Å [NaSe₃Te₃ octahedron, angles 81 to 97°]", "Cu1": "3 Se at 2.46 Å and 6 Na at 3.17 Å [CuSe₃ trigonal plane]", "Cu2": "3 Te at 2.46 Å [CuTe₃ trigonal plane]", "Te": "3 Cu at 2.46 Å and 6 Na at 3.29 Å", "Se": "3 Cu at 2.46 Å and 6 Na at 3.17 Å"}, "shortest_distances_of_other_pairs_Å": {"Na–Na": 3.99}, "lowest_mixture_of_other_formulas": [{"formula": "Na3Cu4Se4", "space_group": "Pbam", "share_of_atoms": 0.458, "formation_energy_eV_per_atom": -0.692, "structure_is_by_analogy": true}, {"formula": "Na3Cu4Te4", "space_group": "Pbam", "share_of_atoms": 0.275, "formation_energy_eV_per_atom": -0.534, "structure_is_by_analogy": true}, {"formula": "Na2Te", "space_group": "Fm-3m", "share_of_atoms": 0.2, "formation_energy_eV_per_atom": -1.128, "structure_is_from": "the Materials Project"}, {"formula": "Cu", "share_of_atoms": 0.067}], "energy_above_that_mixture_meV_per_atom": 47}, "notes_on_the_results": {"notes": ["The values with spin–orbit coupling rest on a further run, with no atom moved. All the others leave it out. The states at the Fermi level that it has with the coupling are averaged over about 0.1 eV, and the mesh of k-points doesn't resolve so few.", "With a gap as narrow as this crystal's, r²SCAN can put the wrong valley lowest, as it does in Ge.", "Through its 3 Te and 3 Se, Na shares faces with 2 Na, edges with 6 Na and 6 Cu, and corners with 12 Na (Na–Se/Te–Na 134 to 136°) and 6 Cu. Through its 3 Se, Cu1 shares edges with 6 Na, and corners with 6 Na and 6 Cu (Cu–Se–Cu 120°). Through its 3 Te, Cu2 shares edges with 6 Na, and corners with 6 Na and 6 Cu (Cu–Te–Cu 120°).", "No lower state came from starting with parallel spins.", "The band gap is direct, at Γ.", "With spin–orbit coupling it has no gap, as the valence and conduction bands touch."]}, "run_times": {"relaxation_and_ground_state": ["The learned potential PET-MAD, first guess at the structure, which DFT may not use (6 atoms): 8 s on 4 vCPUs (Intel Xeon).", "r²SCAN single point, 6 runs (6 atoms): from 6 s (320 k-points, light settings) to 15 s (864 k-points) on 4 vCPUs (Intel Xeon), summing to 60 s.", "r²SCAN relaxation (6 atoms, 405 k-points, 6 steps): 20 s on 4 vCPUs (Intel Xeon).", "r²SCAN single point with band energies, 2 runs (6 atoms, 405 k-points): 8 s (bands at 3 k-points) and 21 s (bands at 158 k-points) on 4 vCPUs (Intel Xeon).", "r²SCAN+SOC single point with band energies (6 atoms, 256 k-points, bands at 7 k-points): 24 s on 4 vCPUs (Intel Xeon).", "r²SCAN+SOC single point with density of states (6 atoms, 196 k-points, 1,568-point k-mesh for the density of states): 38 s on 16 vCPUs (Intel Xeon).", "Together these used 20 vCPU-minutes."]}}